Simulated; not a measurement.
{"formula": "Sc2Ge2O7", "space_group": "C2/m", "property": "surface energy and band edges", "of": {"face": "(1 1 1)", "termination": "O, with O at 0.43 Å and Sc at 0.54 Å beneath it as cut"}, "method": {"name": "r²SCAN on a slab, with HSE06 for the band edges that are marked so", "program": "dft", "known_error": "In our tests on ten faces, ionisation energies were on average 0.4 eV off in HSE06 and 0.8 in r²SCAN, and up to 1.1 and 1.7 too low (MgO), and seven faces' affinities 0.3 and 0.4 eV off on average, and up to 0.9 and 1.2; the surface energy is untested."}, "notes": ["The band edges are the crystal's own, and leave out the face's states in the gap.", "The cut breaks 4.7 Ge–O (1.76 Å) and 4.7 Sc–O (2.07 Å) bonds per nm², for the two new faces together.", "The slab is bare and stoichiometric. A learned potential (PET-OMat) chose its cut and starting positions, from which r²SCAN relaxed it, with its middle held. A reconstruction may have been missed.", "The remaining notes are on the crystal's structure and ground state.", "The gap in r²SCAN is typically 20 to 30% too narrow, by our tests."], "caution": "Some of these results are doubtful; see the notes after them.", "values": {"surface_energy_J_per_m2": 1.15, "ionisation_energy_eV": 7.41, "electron_affinity_eV": 2.34, "ionisation_energy_hse06_eV": 8.19, "electron_affinity_hse06_eV": 1.86, "gap_at_face_eV": 4.29, "filled_surface_states_above_valence_top_eV": 0.25, "empty_surface_states_below_conduction_bottom_eV": 0.53, "tensile_surface_stress_averaged_over_directions_N_per_m": 0.8, "outer_atoms_move_out_from_slab_middle_A": {"O": -0.08}}, "structure": {"cell": {"a": 6.567, "b": 8.7, "c": 4.921, "beta": 102.69}, "sites": [["Sc", "4g", 0, 0.3094, 0], ["Ge", "4i", 0.2368, 0, 0.4037], ["O", "2c", 0, 0, 0.5], ["O", "4i", 0.4128, 0, 0.7295], ["O", "8j", 0.2382, 0.1669, 0.2045]], "relaxed_in": "r²SCAN", "starting_structure": "a calculated one from the Open Quantum Materials Database", "slab": {"atoms": 66, "thickness_A": 19.4, "surface_cell": {"a": 5.45, "b": 7.81, "gamma": 83.8}}}, "ground_state": {"method": "r²SCAN", "program": "dft", "energy_above_hull_meV_per_atom": 10, "magnetic_order": "none"}, "notes_on_the_results": {"notes": ["Relaxing forms new Ge–O bonds of 1.82 Å in place of severed ones.", "The surface stress isn't converged with thickness: a thinner slab gives 1.3 N/m.", "The remaining notes are on the crystal's structure and ground state.", "The crystal lies 10 meV per atom above another structure of this formula, one from the Materials Project in space group Fd-3m."]}, "run_times": {"this_property": ["The learned potential PET-OMat, first guess at the structure, which DFT may not use (11 atoms): 12 s on 4 vCPUs (AMD EPYC).", "The learned potential PET-OMat, screening and relaxations of candidate slabs, 3 runs (at most 128 atoms): from 66 s (1 face) to 9.3 min (14 faces) on 16 vCPUs, summing to 12 min.", "r²SCAN relaxation in a fixed cell, 6 runs (cell with vacuum): from 35 s (22 atoms, 12 k-points, 5 steps) to 3.2 min (44 atoms, 9 k-points, 9 steps) on 16 vCPUs, summing to 11 min.", "r²SCAN single point, 6 runs: from 4 s (11 atoms, 100 k-points) to 15 s (22 atoms, 20 k-points, cell with vacuum) on 4 vCPUs (AMD EPYC), summing to 45 s.", "r²SCAN single point, 6 runs (cell with vacuum): from 14 s (33 atoms, 20 k-points) to 44 s (66 atoms, 12 k-points) on 16 vCPUs, summing to 2.5 min.", "r²SCAN single point with band energies, 3 runs (cell with vacuum): from 42 s (33 atoms, 20 k-points, bands at 38 k-points) to 2.5 min (66 atoms, 12 k-points, bands at 29 k-points) on 16 vCPUs (AMD EPYC), summing to 4.1 min.", "r²SCAN single point with band energies, 2 runs (11 atoms, bands at 1 k-point): 3 s (48 k-points) and 4 s (75 k-points) on 4 vCPUs (AMD EPYC).", "HSE06 single point with band energies (11 atoms, 48 k-points, bands at 2 k-points): 42 s on 16 vCPUs (Intel Xeon).", "HSE06 single point, 3 runs (cell with vacuum): from 1.8 min (22 atoms, 9 k-points) to 6.7 min (44 atoms, 6 k-points) on 16 vCPUs, summing to 11 min.", "Together these used 11 vCPU-hours.", "These runs were for 3 cuts of its faces together."]}}